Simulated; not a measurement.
{"formula": "GdB6", "space_group": "Pm-3m", "property": "surface energy and work function", "of": {"face": "(1 1 1)", "termination": "3 B, with Gd at 0.47 Å beneath it as cut"}, "method": {"name": "r²SCAN on a slab", "program": "dft", "known_error": "In our r²SCAN tests on four faces of Fe and Ni, work functions were 0.25 to 1.0 eV too low, and Fe's mean surface energy matched measurement; other magnets' are untested."}, "notes": ["The slab was started in the crystal's magnetic order, and no other was tried at the face.", "The surface stress is rough: in our test on one face of a metal, it went from 0.8 to 1.9 N/m with the mesh and the thickness.", "The moments are sizes, for each element's outermost atoms, however deep those lie. Each is within a sphere whose radius is about 0.4 of its atom's shortest bond, so a change in that bond at the face changes the value by that alone.", "The cut breaks 41.2 Gd–B (3.01 Å) and 20.6 B–B (1.74 Å) bonds per nm², for the two new faces together.", "The slab is bare and stoichiometric. A learned potential (PET-OMat, with Tb for Gd) chose its cut and starting positions, from which r²SCAN relaxed it. A reconstruction may have been missed, and no other thickness was tried.", "The remaining notes are on the crystal's structure and ground state.", "r²SCAN can choose the wrong magnetic order in a metal."], "values": {"surface_energy_J_per_m2": 1.53, "work_function_eV": 4.15, "tensile_surface_stress_averaged_over_directions_N_per_m": 0.9, "outer_atoms_move_out_from_slab_middle_A": {"B": -0.12}, "moment_within_spheres_of_topmost_atoms_μB": {"Gd": 6.96}, "their_moment_within_spheres_in_the_crystal_μB": {"Gd": 6.97}}, "measured": ["Measured on GdB6 (Pm-3m): work function 2.9 eV."], "structure": {"cell": {"a": 4.1}, "sites": [["Gd", "1a", 0, 0, 0], ["B", "6f", 0.1991, 0.5, 0.5]], "relaxed_in": "r²SCAN", "starting_structure": "a measured one from the Crystallography Open Database", "slab": {"atoms": 70, "thickness_A": 11.8, "surface_cell": {"a": 5.8, "b": 10.04, "gamma": 90.0}}}, "ground_state": {"method": "r²SCAN", "program": "dft", "energy_above_hull_meV_per_atom": 0, "magnetic_order": "antiferromagnetic"}, "run_times": {"this_property": ["The learned potential PET-OMat, first guess at the structure, which DFT may not use (14 atoms): 11 s on 4 vCPUs (AMD EPYC).", "The learned potential PET-OMat, screening and relaxations of candidate slabs, 4 runs: from 2.4 min (at most 96 atoms, 1 face) to 3.2 min (at most 200 atoms, 1 face) on 16 vCPUs (AMD EPYC), summing to 11 min.", "r²SCAN relaxation in a fixed cell, 4 runs (spin-polarised, cell with vacuum, 6 steps): from 41 s (42 atoms, 49 k-points) to 81 s (70 atoms, 28 k-points) on 16 vCPUs (AMD EPYC), summing to 4.1 min.", "r²SCAN single point, 8 runs (spin-polarised): from 7 s (14 atoms, 1,600 k-points) to 1.8 min (84 atoms, 49 k-points, cell with vacuum) on 16 vCPUs, summing to 5.7 min.", "Together these used 5.6 vCPU-hours.", "These runs were for 4 cuts of its faces together."]}}